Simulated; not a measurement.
{"title": "Selective deposition: binding and first reactions of GaMe₃ [trimethylgallium] on amorphous Al₂O₃ with 7.2 OH per nm²", "notation": "A star marks what is bound to the surface. Me is methyl.", "series": [{"series": "Selective deposition: GaMe₃ [trimethylgallium] on each surface", "what_changes": "the surface"}, {"series": "Selective deposition: each precursor on amorphous Al₂O₃ with 7.2 OH per nm²", "what_changes": "the precursor"}], "method": {"slab": "The slab was cut from a glass that the learned potential PET-MAD-S 1.6 quenched from the melt, and that r²SCAN+rVV10 relaxed to zero stress. Its lower part is held, and carries three split water molecules. That potential placed the water, and annealed the slab, and r²SCAN+rVV10 then chose among several forms. For this record DFT relaxed all but the 52 held atoms of the slab's 111 (Al₃₆H₁₄O₆₁), in a periodic cell of 10.36 by 10.70 Å at 90° (1.11 nm²) that is 32.5 Å high.", "dft": "Plane-wave PAW DFT, with a cutoff of 540 eV (around which the plane waves fade out), the Γ point alone, Gaussian smearing of 0.01 eV and a dipole correction. Each gas is one molecule in a box, at the same cutoff. Structures were converged on r²SCAN+rVV10's own forces, to 0.03 eV/Å unless a doubt says otherwise, by our optimiser, in which a learned potential only chooses the next point. Each energy is then a single point with a search for lower electronic states, magnetic ones included. The values in HSE06-D3(BJ), optB88-vdW, rev-vdW-DF2 and ωB97M-V are such single points on r²SCAN+rVV10's structures, and not those methods' own minima or saddles.", "search_for_poses": "Poses of the whole molecule were proposed by the learned potential PET-MAD-S 1.6.0 and another learned potential, from 240 starts and by brief heating. DFT relaxed 7 of the lowest. The bound state is the lowest that stayed whole, of those and of the reactions' own starts, and a lower one may exist.", "search_for_reactions": "The sorts of reaction were chosen by rule, from the molecule's groups and the face's sites. Each was searched with the potential PET-MAD (PET-MAD-S 1.6, learned from r²SCAN without spin), with D3(BJ) added, from many docked starts at a few sites of each kind and from the lowest poses, by climbing from half-made bonds and by driving them. A second search with a learned potential proposed further paths. DFT followed the likeliest paths of the likeliest sorts, going by their tops and by how firmly their products are held. A product is its own path's, and a lower one may lie at another site. A saddle has a negative curvature in DFT, and was followed down on both sides. No barrier was searched for between the gas, the bound state and a path's own start. A lower path, or another reaction altogether, may exist.", "warnings": "The optimiser's points go through the program's interface for dynamics, which can warn of a trajectory's energy whenever the search jumps to an unrelated structure. A real change of electronic state at a given structure shows against its single point, and is then listed as a doubt.", "states": "All of these are r²SCAN+rVV10's, unless a key names another method. An atom's number is its place in the cell, and a bonded neighbour is any atom within about 1.3 times the sum of the covalent radii, which at a saddle can be a mere contact. Energies count from the surface before the step, with any arriving gas far away. An imaginary wavenumber is from DFT's curvature along a direction that the optimiser's model gave, so its size is a lower limit. A slab's gap and edges are those of the whole thin slab at its k-points, surface states and underside included, so they aren't the material's own. Where a molecule has no bound empty level, its LUMO is a state of its box. The dipole is the whole cell's, and is positive where its positive end is on top. Lists of vibrations hold the other atoms still, and so can give a smaller imaginary one. Positions are those of the molecule and the atoms that hold it, with the vacuum along +z."}, "known_errors": ["This method's transition states missed our check against measurements: r²SCAN+rVV10 put 18 of 19, mostly of small molecules on silicon and metals, lower against the gas than experiments do, and was off by 0.38 eV on average (76% of their mean size, or 3.7 decades in a rate at 250 °C), and rev-vdW-DF2 by 0.30 eV (59%). A second check judged r²SCAN+rVV10's mean errors by pass marks that we fixed beforehand. Its measurements are mostly of small molecules, and its desorptions mostly of weakly bound ones, near 200 K. The 55 free-energy barriers to desorption from metals were 22% off, mostly too high, which passes, but is no better than guessing one value for all (rev-vdW-DF2 was 30% off, mostly too low, and misses). Without Au and Ag r²SCAN+rVV10's error is 32%, which would miss. The 31 on bare oxides and graphite were 18% off, which passes (rev-vdW-DF2 was 29% off, and misses). The 20 prefactors of desorption were 1.5 decades off, mostly too high, which only just passes, but is no better than guessing one value for all. The 16 free-energy barriers to a first reaction on metals were 26% off, mostly too low, which misses (rev-vdW-DF2 was 26% off, mostly too low, and misses). The 14 free-energy barriers to a layer's decomposition on metals were 51% off, mostly too high, which misses, and is no better than guessing one value for all (rev-vdW-DF2 was 50% off, and misses). The worst was four times too high, in a perfect layer that left its fragments no free site, and 3 more layers gave no value. The 10 chances that a precursor reacts at a collision were 4.2 decades off, too high in 8, which misses, and is no better than guessing one value for all (rev-vdW-DF2 was 4.0 decades off, too high in 8, and misses). About half of those references are our estimates from the dose that saturates a face, whereas the calculation is for its best site. The 12 chances that H₂ or CH₄ reacts at a collision with a metal were 1.6 decades off, too high in 12, which passes (rev-vdW-DF2 was 1.0 decades off, too high in 10, and passes). The 43 full layers' densities were 27% off, which misses. On metals the outcome was right for 42 of 43 molecules that react on heating, and 18 of 27 that leave whole, which misses. Another 5 of its slowest cases hadn't ended. No rate was checked for a precursor of Mo, Ru or Hf, on a native oxide, or for any precursor on a layer.", "In r²SCAN+rVV10, 39 bound states moved by 0.02 eV on average (1% of the binding), and by 0.2 eV at most. The tops of 34 fastest reactions moved by 0.11 eV (11% of the barrier): four were lower by 0.1 to 0.5 eV, and three were higher, the worst by 0.8 and 1.2 eV. Once a slower reaction's top fell by 0.5 eV, which made it the fastest. Both searches share their potentials and their rules for sites, so they can miss the same path.", "Outside the rates, energies are electronic ones, extrapolated to no smearing, with no zero-point, thermal or entropy terms and no spin–orbit coupling. They hold for this slab and coverage, and the slab's size wasn't varied for this case.", "The face is one ideal slab, without steps, defects or impurities other than any that its description names, and it carries one such molecule in each cell.", "These are calculated steps on ideal slabs, and no forecast of whether or where a film grows, even where the methods agree. A rule that we built on such steps called 22 of 50 published cases of selective deposition rightly (44%), where always saying “no selectivity” gets 25.", "The Al₂O₃ slab isn't in its lowest form. The values here count from the slab as it was prepared, unless they say otherwise."], "doubts": ["This is one patch of 1.1 nm² of one glass, whose sites differ from each other and from other patches'.", "Some of these results are doubtful; see the notes after them."], "binding": {"value": {"quantity": "adsorption energy, which is negative where it binds. With its sign turned it's the barrier to desorption, if none lies in the way of adsorption", "eV": {"r²SCAN+rVV10": -1.35, "HSE06-D3(BJ)": -1.38, "optB88-vdW": -1.25, "rev-vdW-DF2": -1.08, "ωB97M-V": -1.34}, "agreement": "The slab's 5 methods with dispersion agree on the sign, and span 0.30 eV, or 22% of r²SCAN+rVV10's value."}, "relaxed_poses_above_the_lowest_in_r²SCAN+rVV10_eV": "0.00, 0.00, 0.02, 0.03, 0.05, 0.09, 0.13. These are the relaxations' own energies, before any search for a lower magnetic state.", "held_by": "1 bond between its Ga and the face's O", "shortest_distances_Å": {"its Ga to the face's O": 2.06}, "states": {"the surface alone": {"bonded_neighbours_Å": {"O106": "H107 0.96, Al75 1.71", "H107": "O106 0.96"}, "bader_charges_e": {"O106": -1.44, "H107": 0.57}, "gap_eV": {"r²SCAN+rVV10": 4.59, "HSE06-D3(BJ)": 5.68}, "band_edges_from_the_vacuum_eV": {"r²SCAN+rVV10": {"highest_filled": -6.72, "lowest_empty": -2.14}, "HSE06-D3(BJ)": {"highest_filled": -7.6, "lowest_empty": -1.92}}, "dipole_e_Å": -0.24}, "the free molecule": {"bonded_neighbours_Å": {"Ga112": "C113 1.96, C117 1.96, C121 1.96"}, "bader_charges_e": {"Ga112": 1.31}, "homo_lumo_gap_eV": {"r²SCAN+rVV10": 5.43, "HSE06-D3(BJ)": 6.16}}, "the bound molecule": {"bonded_neighbours_Å": {"O106": "H107 0.96, Al75 1.78, Ga112 2.06", "H107": "O106 0.96", "Ga112": "C117 1.98, C113 1.99, C121 1.99, O106 2.06"}, "bader_charges_e": {"O106": -1.4, "H107": 0.59, "Ga112": 1.43, "sum over the atoms from the gas": -0.04}, "gap_eV": {"r²SCAN+rVV10": 3.42, "HSE06-D3(BJ)": 4.19}, "dipole_e_Å": -0.57}}, "vibrations": {"method": "r²SCAN+rVV10, harmonic, with imaginary wavenumbers written as negative", "moving_atoms": "C3H11GaO3", "zero_point_energy_less_the_reactants_eV": 0.1, "wavenumbers_per_cm": [3828, 3097, 3088, 3088, 3078, 3073, 3063, 3002, 2990, 2981, 2809, 1473, 1462, 1459, 1458, 1453, 1447, 1339, 1213, 1180, 1167, 954, 896, 768, 756, 754, 745, 684, 656, 655, 630, 592, 561, 550, 518, 486, 449, 403, 367, 321, 265, 241, 220, 193, 174, 156, 154, 121, 105, 101, 92, 56, 46, 37]}, "positions_Å": "Al75 -1.17 2.51 15.72; O106 -0.27 2.69 17.24; H107 -0.21 3.61 17.51; Ga112 1.09 1.67 18.41; C113 0.02 0.11 19.02; H114 -1.05 0.32 18.95; H115 0.22 -0.13 20.07; H116 0.27 -0.78 18.44; C117 1.49 3.13 19.67; H118 0.60 3.44 20.24; H119 1.88 4.01 19.16; H120 2.24 2.82 20.40; C121 2.48 1.20 17.06; H122 3.09 0.39 17.47; H123 1.99 0.83 16.15; H124 3.13 2.05 16.81"}, "reactions": [{"sort": "exchange of its Me with the face's O–H", "equation": "O–H* + GaMe₃ → O–GaMe₂* + CH₄", "reacting_bonds": {"where_the_path's_search_began": "at an OH bonded to two Al, with that group's own hydrogen", "bonds_to_form": ["H111–C121", "Ga112–O85"], "bonds_to_break": ["O85–H111", "Ga112–C121"]}, "outcome": "One saddle was found on the path.", "values": [{"quantity": "barrier, from the bound molecule to the highest saddle", "eV": {"r²SCAN+rVV10": 0.45, "HSE06-D3(BJ)": 0.59, "optB88-vdW": 0.4, "rev-vdW-DF2": 0.41, "ωB97M-V": 0.62}, "agreement": "The slab's 5 methods with dispersion span 0.22 eV, or 49% of r²SCAN+rVV10's value."}, {"quantity": "energy of the highest saddle, from the reactants apart", "eV": {"r²SCAN+rVV10": -0.9, "HSE06-D3(BJ)": -0.79, "optB88-vdW": -0.85, "rev-vdW-DF2": -0.67, "ωB97M-V": -0.73}, "agreement": "The slab's 5 methods with dispersion agree on the sign, and span 0.23 eV, or 26% of r²SCAN+rVV10's value."}, {"quantity": "reaction energy with all the products on the surface, from the reactants apart", "eV": {"r²SCAN+rVV10": -2.53, "HSE06-D3(BJ)": -2.53, "optB88-vdW": -2.55, "rev-vdW-DF2": -2.27, "ωB97M-V": -2.52}, "agreement": "The slab's 5 methods with dispersion agree on the sign, and span 0.28 eV, or 11% of r²SCAN+rVV10's value."}, {"quantity": "reaction energy with the by-product in the gas, from the reactants apart", "eV": {"r²SCAN+rVV10": -2.35, "HSE06-D3(BJ)": -2.31, "optB88-vdW": -2.29, "rev-vdW-DF2": -2.09, "ωB97M-V": -2.32}, "agreement": "The slab's 5 methods with dispersion agree on the sign, and span 0.26 eV, or 11% of r²SCAN+rVV10's value."}, {"quantity": "desorption energy of the by-product, which includes the surface's relaxation afterwards, with no barrier searched for", "eV": {"r²SCAN+rVV10": 0.18, "HSE06-D3(BJ)": 0.23, "optB88-vdW": 0.26, "rev-vdW-DF2": 0.18, "ωB97M-V": 0.2}, "agreement": "The slab's 5 methods with dispersion agree on the sign, and span 0.08 eV, or 44% of r²SCAN+rVV10's value."}], "notes": ["Where two minima follow each other on the path, the saddle between them wasn't located. They can differ in conformation or in bonding."], "states": [{"state": "the path's start", "is": "a minimum", "energy_eV": -1.26, "lengths_Å": {"H111–C121": 2.05, "Ga112–O85": 3.24, "O85–H111": 0.98, "Ga112–C121": 2.01}, "bonded_neighbours_Å": {"O85": "H111 0.98, Al73 1.93, Al83 1.94", "H111": "O85 0.98", "Ga112": "C117 1.97, C113 1.99, C121 2.01, O109 2.05", "C121": "H122 1.09, H124 1.10, H123 1.10, Ga112 2.01"}, "bader_charges_e": {"O85": -1.5, "H111": 0.6, "Ga112": 1.41, "C121": -0.47, "sum over the atoms from the gas": -0.04}, "gap_eV": {"r²SCAN+rVV10": 3.66, "HSE06-D3(BJ)": 4.44}, "dipole_e_Å": -0.44, "other_bonds_since_the_reactants": "O109–Ga112 formed"}, {"state": "the saddle", "is": "a saddle", "energy_eV": -0.9, "lengths_Å": {"H111–C121": 1.39, "Ga112–O85": 3.0, "O85–H111": 1.25, "Ga112–C121": 2.16}, "angles_deg": {"O85–H111–C121": 163, "Ga112–C121–H111": 70, "H111–O85–Ga112": 36, "C121–Ga112–O85": 58}, "imaginary_wavenumber_per_cm": 1038, "bonded_neighbours_Å": {"O85": "H111 1.25, Al83 1.79, Al73 1.84", "H111": "O85 1.25, C121 1.39", "Ga112": "O109 1.96, C117 1.96, C113 1.96, C121 2.16", "C121": "H124 1.09, H123 1.09, H122 1.10, H111 1.39, Ga112 2.16"}, "bader_charges_e": {"O85": -1.58, "H111": 0.46, "Ga112": 1.48, "C121": -0.5}, "gap_eV": {"r²SCAN+rVV10": 4.56, "HSE06-D3(BJ)": 5.42}, "dipole_e_Å": 0.03, "other_bonds_since_the_reactants": "O109–Ga112 formed, and O74–Al83 parted"}, {"state": "intermediate 1", "is": "a minimum", "energy_eV": -1.58, "lengths_Å": {"H111–C121": 1.1, "Ga112–O85": 3.16, "O85–H111": 2.12, "Ga112–C121": 2.74}, "bonded_neighbours_Å": {"O85": "Al83 1.73, Al73 1.75", "H111": "C121 1.10", "Ga112": "O109 1.87, C113 1.93, C117 1.95", "C121": "H124 1.09, H123 1.09, H122 1.09, H111 1.10"}, "bader_charges_e": {"O85": -1.68, "H111": 0.02, "Ga112": 1.48, "C121": -0.08}, "gap_eV": {"r²SCAN+rVV10": 4.44, "HSE06-D3(BJ)": 5.39}, "dipole_e_Å": 0.42, "other_bonds_since_the_reactants": "O109–Ga112 formed, and O74–Al83 parted"}, {"state": "the path's end", "is": "a minimum", "energy_eV": -2.53, "lengths_Å": {"H111–C121": 1.09, "Ga112–O85": 1.98, "O85–H111": 4.98, "Ga112–C121": 4.62}, "bonded_neighbours_Å": {"O85": "Al83 1.79, Al73 1.86, Ga112 1.98", "H111": "C121 1.09", "Ga112": "O109 1.95, O85 1.98, C117 1.95, C113 1.95", "C121": "H124 1.09, H111 1.09, H122 1.09, H123 1.09"}, "bader_charges_e": {"O85": -1.62, "H111": 0.01, "Ga112": 1.53, "C121": 0.0}, "gap_eV": {"r²SCAN+rVV10": 4.56, "HSE06-D3(BJ)": 5.44}, "dipole_e_Å": 0.01, "other_bonds_since_the_reactants": "O109–Ga112 formed, and O74–Al83 parted"}, {"state": "the surface after the step", "is": "a minimum", "lengths_Å": {"Ga112–O85": 1.98}, "bonded_neighbours_Å": {"O85": "Al83 1.79, Al73 1.86, Ga112 1.98", "Ga112": "O109 1.95, O85 1.98, C117 1.95, C113 1.95"}, "bader_charges_e": {"O85": -1.62, "Ga112": 1.53}, "gap_eV": {"r²SCAN+rVV10": 4.57, "HSE06-D3(BJ)": 5.46}, "band_edges_from_the_vacuum_eV": {"r²SCAN+rVV10": {"highest_filled": -6.32, "lowest_empty": -1.75}, "HSE06-D3(BJ)": {"highest_filled": -6.99, "lowest_empty": -1.53}}, "dipole_e_Å": 0.04, "other_bonds_since_the_reactants": "O109–Ga112 formed, and O74–Al83 parted"}, {"state": "the leaving gas", "is": "a molecule of CH₄", "lengths_Å": {"H111–C121": 1.09}, "bonded_neighbours_Å": {"H111": "C121 1.09", "C121": "H124 1.09, H111 1.09, H122 1.09, H123 1.09"}, "bader_charges_e": {"H111": -0.01, "C121": 0.02}, "homo_lumo_gap_eV": {"r²SCAN+rVV10": 9.73, "HSE06-D3(BJ)": 10.18}}], "vibrations_at_its_top": {"method": "r²SCAN+rVV10, harmonic, with imaginary wavenumbers written as negative", "moving_atoms": "C3H11GaO2", "zero_point_energy_less_the_reactants_eV": -0.03, "wavenumbers_per_cm": [3839, 3112, 3104, 3097, 3096, 3094, 3044, 3016, 3009, 2995, 1553, 1462, 1458, 1455, 1449, 1449, 1439, 1271, 1246, 1224, 1201, 988, 788, 770, 755, 709, 700, 674, 631, 591, 562, 550, 533, 444, 430, 403, 319, 270, 208, 189, 169, 157, 137, 115, 108, 103, 100, 64, 43, 36, -1016]}, "positions_Å": {"the saddle": "Al73 2.82 8.35 14.92; Al83 4.99 10.83 14.26; O85 3.55 10.04 14.97; O109 3.16 8.35 16.76; H111 3.01 10.60 15.95; Ga112 3.22 9.90 17.95; C113 5.08 10.53 18.11; H114 5.10 11.62 18.15; H115 5.65 10.18 17.24; H116 5.57 10.15 19.00; C117 2.01 9.38 19.40; H118 1.91 10.17 20.14; H119 2.37 8.49 19.91; H120 1.01 9.17 19.01; C121 2.16 11.35 16.76; H122 1.92 11.72 17.76; H123 2.50 12.26 16.26; H124 1.18 11.08 16.35", "the surface after the step": "Al73 2.85 8.31 14.91; Al83 4.99 10.82 14.27; O85 3.59 10.02 15.04; O109 3.26 8.36 16.75; Ga112 3.26 10.29 16.97; C113 4.86 10.99 17.84; H114 4.95 12.05 17.60; H115 5.76 10.45 17.53; H116 4.76 10.90 18.92; C117 1.39 10.72 17.33; H118 1.22 11.74 17.68; H119 1.03 10.04 18.11; H120 0.76 10.61 16.45"}}, {"sort": "scission of its Ga–Me bond", "equation": "GaMe₃ → GaMe₂* + Me*", "reacting_bonds": {"where_the_path's_search_began": "with the molecule's Ga brought to an OH bonded to two Al, and its C to an Al atom bonded to four O, across the bond between those", "bonds_to_form": ["Ga112–O100", "C113–Al84"], "bonds_to_break": ["Ga112–C113"], "bonds_free_to_break_or_stay": ["O100–Al84"]}, "outcome": "One saddle was found on the path.", "doubts": ["Some of these results are doubtful; see the notes after them."], "values": [{"quantity": "barrier, from the bound molecule to the highest saddle", "eV": {"r²SCAN+rVV10": 1.64, "HSE06-D3(BJ)": 1.7, "optB88-vdW": 1.62, "rev-vdW-DF2": 1.58, "ωB97M-V": 1.7}, "agreement": "The slab's 5 methods with dispersion span 0.12 eV, or 7% of r²SCAN+rVV10's value."}, {"quantity": "energy of the highest saddle, from the reactants apart", "eV": {"r²SCAN+rVV10": 0.28, "HSE06-D3(BJ)": 0.32, "optB88-vdW": 0.38, "rev-vdW-DF2": 0.5, "ωB97M-V": 0.36}, "agreement": "The slab's 5 methods with dispersion agree on the sign, and span 0.22 eV, or 79% of r²SCAN+rVV10's value."}, {"quantity": "reaction energy with all the products on the surface, from the reactants apart", "eV": {"r²SCAN+rVV10": -0.67, "HSE06-D3(BJ)": -0.67, "optB88-vdW": -0.63, "rev-vdW-DF2": -0.51, "ωB97M-V": -0.58}, "agreement": "The slab's 5 methods with dispersion agree on the sign, and span 0.16 eV, or 24% of r²SCAN+rVV10's value."}], "states": [{"state": "the saddle", "is": "a saddle", "energy_eV": 0.28, "lengths_Å": {"Ga112–O100": 2.36, "C113–Al84": 2.11, "Ga112–C113": 2.69, "O100–Al84": 2.01}, "angles_deg": {"C113–Ga112–O100": 65, "Al84–O100–Ga112": 90, "Ga112–C113–Al84": 80, "O100–Al84–C113": 83}, "imaginary_wavenumber_per_cm": 125, "bonded_neighbours_Å": {"Al84": "O103 1.83, O87 1.85, O77 1.88, O100 2.01, C113 2.11", "O100": "H101 0.96, Al75 1.86, Al84 2.01, Ga112 2.36", "Ga112": "C117 1.95, C121 1.95, O106 2.00, O100 2.36", "C113": "H115 1.09, H114 1.10, H116 1.10, Al84 2.11"}, "bader_charges_e": {"Al84": 2.56, "O100": -1.47, "Ga112": 1.47, "C113": -0.65, "sum over the atoms from the gas": -0.06}, "gap_eV": {"r²SCAN+rVV10": 3.76, "HSE06-D3(BJ)": 4.58}, "dipole_e_Å": -0.08, "other_bonds_since_the_reactants": "O69–H108 and O106–Ga112 formed, and O79–H108 parted"}, {"state": "the path's end", "is": "a minimum", "energy_eV": -0.67, "lengths_Å": {"Ga112–O100": 1.96, "C113–Al84": 2.0, "Ga112–C113": 4.38, "O100–Al84": 3.28}, "bonded_neighbours_Å": {"Al84": "O103 1.78, O77 1.81, O87 1.84, C113 2.00", "O100": "H101 0.96, Al75 1.83, Ga112 1.96", "Ga112": "C121 1.95, C117 1.95, O100 1.96, O106 1.97", "C113": "H114 1.10, H116 1.10, H115 1.10, Al84 2.00"}, "bader_charges_e": {"Al84": 2.53, "O100": -1.41, "Ga112": 1.54, "C113": -0.71, "sum over the atoms from the gas": -0.08}, "gap_eV": {"r²SCAN+rVV10": 4.32, "HSE06-D3(BJ)": 5.16}, "dipole_e_Å": -0.21, "other_bonds_since_the_reactants": "O69–H108 and O106–Ga112 formed, and O79–H108 parted"}], "notes_on_the_results": {"doubts": ["By the path's start, O69–H108 formed, and O79–H108 parted too. The energies include that."]}}], "rates": {"about": "Rates are by transition-state theory, from each named method's energies on r²SCAN+rVV10's structures, with a value for each temperature. The spread is the range of the methods' logarithms. rev-vdW-DF2 and optB88-vdW are close kin, so their agreement shows little. Gases are ideal, with their translation, rigid rotation, symmetry number and spin. Calculated vibrations are r²SCAN+rVV10's harmonic ones, of the whole molecule and of the surface's light atoms that it engages. A small imaginary one counts as real, and any under 50 cm⁻¹ is raised to that. Estimated vibrations come from a rule of ours, which turns a gas's rigid motions into soft vibrations and is fitted to calculated ones, so their prefactors are only typical ones. On 919 calculated states, most of them outside that fit, it misses the free energy's thermal part by 12% on average (about 13-fold in a rate at 280 °C), and by far more with bulky ligands, so it's shifted to match a like calculated state where there is one. Every site is taken to cover 0.2 nm², to match the calculated one, to ignore its neighbours and to trap each molecule that strikes it while it's empty. Desorption follows from that by detailed balance. “At once” marks a constant over kT/h, about 10¹³ s⁻¹, where this theory fails and no spread is given. A reaction's rate is how fast an unreacted site is converted for good, if that were its only reaction. A product can fall back until its by-product leaves, or until a further step uses it up, which is assumed to take a second. Only the time that a site spends unreacted is counted, so a rate can exceed that step's. The rate includes the wait for a molecule, so it can't exceed the collisions, and methods that all reach that limit may still differ on the barrier. Tunnelling, other conformers and a weakly bound molecule's free gliding are left out, so the spread isn't the whole error. These are single steps on an ideal face, and not rates of growth.", "celsius": [150, 250, 350, 450], "gas_pressure_Pa": 10, "log10_collisions_with_a_site_per_second": [4.4, 4.3, 4.3, 4.3], "the_whole_molecule": {"vibrations": "calculated", "entropy_of_adsorption_J_per_mol_K_at_250_C_and_1_bar": -196, "desorption": {"log10_prefactor_per_second_at_250_C": 18.4, "arrhenius_activation_energy_eV_at_250_C": {"r²SCAN+rVV10": 1.22, "rev-vdW-DF2": 0.94, "optB88-vdW": 1.11, "HSE06-D3(BJ)": 1.24, "ωB97M-V": 1.21}, "log10_rate_constant_per_second": {"r²SCAN+rVV10": [3.8, 6.6, 8.5, 9.8], "rev-vdW-DF2": [7.1, 9.3, 10.7, 11.7], "optB88-vdW": [5.1, 7.6, 9.4, 10.6], "HSE06-D3(BJ)": [3.5, 6.4, 8.3, 9.7], "ωB97M-V": [4.0, 6.7, 8.6, 9.9], "spread": [3.6, 2.9, 2.4, 2.0]}}, "log10_share_of_sites_taken_if_it_did_not_react": {"r²SCAN+rVV10": [-0.1, -2.3, -4.2, -5.6], "rev-vdW-DF2": [-2.7, -4.9, -6.4, -7.5], "optB88-vdW": [-0.8, -3.3, -5.1, -6.3], "HSE06-D3(BJ)": [-0.1, -2.1, -4.0, -5.4], "ωB97M-V": [-0.1, -2.4, -4.3, -5.6], "spread": [2.6, 2.8, 2.4, 2.1]}}, "reactions": [{"equation": "O–H* + GaMe₃ → O–GaMe₂* + CH₄", "vibrations": "calculated", "over_its_transition_state_from_the_bound_molecule": {"log10_prefactor_per_second_at_250_C": 12.9, "arrhenius_activation_energy_eV_at_250_C": {"r²SCAN+rVV10": 0.33, "rev-vdW-DF2": 0.28, "optB88-vdW": 0.28, "HSE06-D3(BJ)": 0.46, "ωB97M-V": 0.49}, "log10_rate_constant_per_second": {"r²SCAN+rVV10": [9.0, 9.7, 10.2, 10.6], "rev-vdW-DF2": [9.5, 10.2, 10.6, 10.9], "optB88-vdW": [9.6, 10.3, 10.7, 11.0], "HSE06-D3(BJ)": [7.4, 8.5, 9.2, 9.7], "ωB97M-V": [7.1, 8.2, 8.9, 9.5], "spread": [2.5, 2.1, 1.8, 1.5]}}, "log10_reverse_rate_constant_per_second": {"r²SCAN+rVV10": [-7.1, -3.7, -1.3, 0.3], "rev-vdW-DF2": [-6.7, -3.3, -1.0, 0.6], "optB88-vdW": [-7.8, -4.3, -1.8, -0.1], "HSE06-D3(BJ)": [-8.4, -4.7, -2.2, -0.4], "ωB97M-V": [-8.9, -5.1, -2.6, -0.7], "spread": [2.2, 1.8, 1.6, 1.3]}, "desorption_of_its_by_product": {"log10_prefactor_per_second_at_250_C": 12.5, "arrhenius_activation_energy_eV_at_250_C": {"r²SCAN+rVV10": 0.07, "rev-vdW-DF2": 0.07, "optB88-vdW": 0.15, "HSE06-D3(BJ)": 0.12, "ωB97M-V": 0.09}, "log10_rate_constant_per_second": {"r²SCAN+rVV10": [11.6, 11.8, 11.9, 11.9], "rev-vdW-DF2": [11.6, 11.8, 11.9, 11.9], "optB88-vdW": [10.7, 11.1, 11.3, 11.4], "HSE06-D3(BJ)": [11.0, 11.3, 11.5, 11.6], "ωB97M-V": [11.4, 11.6, 11.7, 11.8], "spread": [0.9, 0.7, 0.6, 0.5]}}, "log10_chance_that_a_colliding_molecule_reacts_before_it_leaves": {"r²SCAN+rVV10": [0.0, 0.0, 0.0, -0.1], "rev-vdW-DF2": [0.0, 0.0, -0.3, -0.9], "optB88-vdW": [0.0, 0.0, 0.0, -0.1], "HSE06-D3(BJ)": [0.0, 0.0, -0.1, -0.3], "ωB97M-V": [0.0, 0.0, -0.2, -0.6], "spread": [0.0, 0.0, 0.3, 0.8]}, "log10_rate_per_site_per_second_if_it_were_the_only_reaction": {"r²SCAN+rVV10": [4.4, 4.3, 4.3, 4.2], "rev-vdW-DF2": [4.4, 4.3, 3.9, 3.4], "optB88-vdW": [4.4, 4.3, 4.3, 4.1], "HSE06-D3(BJ)": [4.4, 4.3, 4.2, 4.0], "ωB97M-V": [4.4, 4.3, 4.1, 3.7], "spread": [0.0, 0.0, 0.4, 0.8]}}, {"equation": "GaMe₃ → GaMe₂* + Me*", "note": "By r²SCAN+rVV10 at 150 °C its product mostly falls back, so its rate rests on the assumed further step, and would be higher if that is quicker.", "vibrations": "calculated and estimated", "over_its_transition_state_from_the_bound_molecule": {"log10_prefactor_per_second_at_250_C": 12.9, "log10_rate_constant_per_second": {"r²SCAN+rVV10": [-5.8, -2.2, 0.2, 2.0], "rev-vdW-DF2": [-5.1, -1.6, 0.7, 2.4], "optB88-vdW": [-5.6, -2.1, 0.3, 2.1], "HSE06-D3(BJ)": [-6.5, -2.8, -0.3, 1.5], "ωB97M-V": [-6.5, -2.8, -0.3, 1.5], "spread": [1.4, 1.2, 1.0, 0.9]}}, "log10_rate_per_site_per_second_if_it_were_the_only_reaction": {"r²SCAN+rVV10": [-7.2, -8.1, -9.1, -9.8], "rev-vdW-DF2": [-8.5, -9.6, -10.4, -10.9], "optB88-vdW": [-7.2, -8.4, -9.4, -10.1], "HSE06-D3(BJ)": [-7.4, -8.0, -9.0, -9.8], "ωB97M-V": [-8.1, -8.9, -9.8, -10.4], "spread": [1.3, 1.6, 1.4, 1.1]}}]}, "notes_on_the_results": {"doubts": ["One of the face's protons moved to, or well towards, another atom under the bound molecule. The binding includes that, and no barrier to it was searched for."]}, "run_times": ["placing of the adsorbate's starts, by geometry alone: 4 s on 4 vCPUs (AMD EPYC).", "relaxations with a learned potential, and not DFT, 2 runs (124 atoms): 2 to 58 s each on one shared H100.", "anneals by molecular dynamics, and relaxations with a learned potential, and not DFT, 3 runs (119 to 124 atoms): 19 to 68 s each on one shared H100.", "search for poses with the learned potential PET-MAD-S 1.6.0 and D3 (124 atoms): 1,536 s on 16 vCPUs (AMD EPYC).", "r²SCAN+rVV10 relaxation, with the learned potential PET-MAD choosing the steps, 15 runs (111 to 124 atoms): 35 to 158 s each on 16 vCPUs (AMD EPYC, Intel Xeon).", "r²SCAN+rVV10 single point, with a search for lower electronic states, 17 runs (111 to 124 atoms): 40 to 210 s each on 16 vCPUs (AMD EPYC, Intel Xeon).", "r²SCAN+rVV10 relaxation of a molecule in the DFT code, with the learned potential PET-MAD choosing the steps, 2 runs (5 to 13 atoms): 19 to 41 s each on 8 vCPUs (AMD EPYC).", "r²SCAN+rVV10 single point of a molecule in the DFT code, with a search for lower electronic states, 2 runs (5 to 13 atoms): 19 to 31 s each on 8 vCPUs (AMD EPYC).", "search for the step's paths with the learned potential PET-MAD and D3(BJ), 2 runs (124 atoms): 4,450 to 6,199 s each on 16 vCPUs (AMD EPYC).", "first guesses at the step's saddles with the learned potential PET-MAD and D3(BJ), 2 runs (124 atoms): 422 to 472 s each on 16 vCPUs (AMD EPYC, Intel Xeon).", "searches for saddles and their ends with a learned potential, and not DFT, 6 runs (124 atoms): 18 to 245 s each on one shared H100.", "turning groups about their bonds, with no energies, 2 runs: 2 s each on 4 vCPUs (AMD EPYC).", "checks of the proposed structures with the learned potential PET-MAD and D3(BJ), 2 runs (124 atoms): 280 to 339 s each on 8 vCPUs (AMD EPYC).", "r²SCAN+rVV10 search for saddles and their ends in the DFT code, with the learned potential PET-MAD choosing the steps, 2 runs (124 atoms): 760 to 785 s each on 32 vCPUs (AMD EPYC).", "rev-vdW-DF2 single point of a molecule in the DFT code, with a search for lower electronic states, 2 runs (5 to 13 atoms): 16 to 21 s each on 8 vCPUs (AMD EPYC).", "optB88-vdW single point of a molecule in the DFT code, with a search for lower electronic states, 2 runs (5 to 13 atoms): 16 to 27 s each on 8 vCPUs (AMD EPYC).", "HSE06-D3(BJ) single point of a molecule in the DFT code, with a search for lower electronic states, 2 runs (5 to 13 atoms): 18 to 28 s each on 8 vCPUs (AMD EPYC).", "ωB97M-V single point of a molecule in the DFT code, with a search for lower electronic states, 2 runs (5 to 13 atoms): 39 to 65 s each on 8 vCPUs (AMD EPYC).", "rev-vdW-DF2 single point, with a search for lower electronic states, 2 runs (111 to 124 atoms): 29 to 53 s each on 16 vCPUs (AMD EPYC).", "optB88-vdW single point, with a search for lower electronic states, 2 runs (111 to 124 atoms): 46 to 49 s each on 16 vCPUs (AMD EPYC, Intel Xeon).", "HSE06-D3(BJ) single point, with a search for lower electronic states (111 atoms): 15 s on one H200.", "ωB97M-V single point, with a search for lower electronic states (111 atoms): 27 s on one H200.", "rev-vdW-DF2 single points on 5 structures in the DFT code, with a search for lower electronic states (124 atoms): 531 s on 16 vCPUs (Intel Xeon).", "optB88-vdW single points on 5 structures in the DFT code, with a search for lower electronic states (124 atoms): 223 s on 16 vCPUs (AMD EPYC).", "HSE06-D3(BJ) single points on 5 structures in the DFT code, with a search for lower electronic states (124 atoms): 1,967 s on 16 vCPUs (Intel Xeon).", "ωB97M-V single points on 5 structures in the DFT code, with a search for lower electronic states (124 atoms): 2,513 s on 16 vCPUs (AMD EPYC).", "rev-vdW-DF2 single points on 3 structures in the DFT code, with a search for lower electronic states (124 atoms): 122 s on 16 vCPUs (AMD EPYC).", "optB88-vdW single points on 3 structures in the DFT code, with a search for lower electronic states (124 atoms): 405 s on 16 vCPUs (Intel Xeon).", "HSE06-D3(BJ) single points on 3 structures in the DFT code, with a search for lower electronic states (124 atoms): 1,889 s on 16 vCPUs (Intel Xeon).", "ωB97M-V single points on 3 structures in the DFT code, with a search for lower electronic states (124 atoms): 3,723 s on 16 vCPUs (Intel Xeon).", "r²SCAN+rVV10 force constants by finite differences in the DFT code, 9 runs (111 to 124 atoms): 243 to 872 s each on 16 vCPUs (AMD EPYC, Intel Xeon).", "r²SCAN+rVV10 force constants by finite differences in the DFT code, 2 runs (5 to 13 atoms): 423 to 1,947 s each on 8 vCPUs (Intel Xeon).", "HSE06-D3(BJ) single point, with a search for lower electronic states (124 atoms): 149 s on 16 vCPUs (AMD EPYC).", "ωB97M-V single point, with a search for lower electronic states (124 atoms): 440 s on 16 vCPUs (AMD EPYC)."]}